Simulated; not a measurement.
{"material": "amorphous B₄₀H₂₇C₂₃N₁₀ at 1.783 g/cm³", "family": "covalent amorphous films", "design": {"base": "B", "second": "N", "second_percent": 10, "third": "H", "third_percent": 27, "fourth": "C", "fourth_percent": 23, "packing": 70}, "nominal_atomic_percent": {"B": 40.0, "C": 23.0, "H": 27.0, "N": 10.0}, "method": "One cell of this glass, which learned potentials quenched from the melt and DFT then relaxed. One cell's values scatter about the glass's. Springs hindered gas molecules from forming while it was hot, and where there is Si they also hinder any O from bonding to C or H. The density is an input. So fast a quench leaves far more dangling bonds than a real film has, and the composition may really crystallise or unmix. VASP then calculated the cells in r²SCAN+rVV10 at one k-point, without spin. A cell counts as relaxed if no force is over 0.15 eV/Å. A learned potential proposes how the ions follow a strain or a field, and directions in which it slides are pinned. That can leave one cell's modulus a fifth too high. The moduli are Voigt's averages, an upper bound. Neighbours are counted within 0.4 Å of the sum of their covalent radii but not across four-membered rings, and their means are over the atoms other than hydrogen. The mean bond length averages each kind of bond's median, and leaves out bonds to hydrogen. The formation energy is from the elements' crystals and molecules, whose runs had their own cutoff and k-meshes, with no correction. The electrons' responses are plain r²SCAN's. The spectrum is of independent electrons on a finer mesh, with the empty bands raised by HSE06's shift. The index is at 633 nm, from ε∞ in a finite field, with that spectrum's dispersion. A defect's absorption can pull a cell's index below √ε∞.", "check_against_measurements": {"summary": "Against measurements on deposited films, at their measured densities, this method's mean error, and its root-mean-square error in a change, were: Young's modulus 15% high and 31% (9 cases, and 4 with no value); index 31% high and 76% (10 cases, and 7 with no value); dielectric constant κ 4% low and 23% (13 cases, and 1 with no value). Over amorphous materials of all sorts, they were 1% high and 2% for 50 bond lengths, and 1% high and 13% for 53 coordination numbers. The index did no better than predicting no change. No formation energy or thermal conductivity was compared.", "properties": {"Young's modulus": {"bar": "missed, with an error in a change of 31%, against a bar of 22% and 143% for predicting no change", "least_change_taken_as_resolved": "37%"}, "dielectric constant κ": {"bar": "missed, with an error in a change of 23%, against a bar of 15% and 40% for predicting no change", "least_change_taken_as_resolved": "27%"}, "mean bond length": {"bar": "missed, with an error in a change of 2.7% among films, against a bar of 2% and 22% for predicting no change", "least_change_taken_as_resolved": "4%"}, "mean coordination number": {"bar": "missed, with an error in a change of 13% (15% among films), against a bar of 10% and 69% for predicting no change", "least_change_taken_as_resolved": "17%"}}, "failed": {"refractive index": "an error in a change of 76%, against a bar of 3.5% and 18% for predicting no change"}}, "atoms_in_the_cell": {"B": 49, "C": 28, "H": 33, "N": 12}, "density_g_per_cm3": 1.783, "youngs_modulus_gpa": 123.678, "mean_coordination": 3.697, "mean_bond_length_angstrom": 1.601, "formation_energy_ev_per_atom": -0.064, "pressure_gpa": -1.052, "static_dielectric_constant": 8.172, "refractive_index": 2.371, "bulk_modulus_gpa": 77.233, "shear_modulus_gpa": 50.149, "electronic_dielectric_constant": 5.422, "hse06_gap_between_levels_at_gamma_ev": 1.656, "failures": [], "structure_from_the_learned_potential": {"cubic_cell_side_angstrom": 9.98, "positions_angstrom": {"B": [[7.109, 3.511, 4.199], [9.211, 3.535, 9.961], [6.224, 9.575, 2.412], [4.801, 4.747, 5.082], [8.878, 5.648, 0.466], [7.339, 7.343, 7.889], [1.438, 7.626, 6.931], [1.57, 0.251, 7.363], [8.288, 2.512, 2.083], [9.073, 4.622, 2.442], [6.52, 4.47, 1.816], [0.05, 1.663, 6.134], [0.07, 5.692, 6.36], [6.17, 8.422, 8.518], [8.63, 5.193, 8.777], [6.846, 9.663, 9.707], [4.926, 8.719, 4.586], [8.617, 6.385, 6.921], [6.692, 8.679, 6.858], [9.411, 9.153, 6.585], [7.674, 1.286, 5.377], [0.616, 6.375, 7.777], [1.468, 5.343, 8.889], [2.765, 7.776, 5.969], [0.053, 6.408, 9.366], [4.133, 8.794, 2.022], [3.826, 4.063, 8.186], [9.941, 2.354, 3.858], [2.227, 2.676, 6.628], [8.546, 9.191, 1.806], [4.966, 6.324, 1.961], [2.539, 9.525, 0.002], [0.857, 5.442, 0.632], [8.017, 0.69, 3.712], [5.197, 3.05, 9.72], [6.378, 4.839, 8.089], [0.438, 8.122, 0.43], [0.061, 5.305, 4.831], [4.577, 0.76, 0.625], [7.377, 6.47, 0.712], [0.862, 6.63, 2.836], [7.499, 0.6, 6.931], [0.465, 4.466, 7.661], [2.718, 7.145, 1.119], [0.615, 4.026, 5.924], [3.322, 1.73, 8.665], [6.169, 0.488, 5.361], [1.561, 2.427, 1.735], [7.476, 7.864, 9.683]], "C": [[7.495, 5.761, 7.804], [8.351, 2.334, 0.501], [8.029, 2.941, 5.364], [5.356, 3.967, 8.477], [9.222, 8.602, 9.495], [7.669, 3.864, 2.716], [0.742, 8.163, 3.164], [5.997, 0.271, 0.979], [1.329, 2.616, 3.237], [8.914, 0.617, 6.364], [9.558, 2.924, 5.28], [5.413, 3.504, 1.257], [3.385, 9.963, 1.268], [3.054, 5.343, 8.755], [2.281, 3.203, 4.014], [9.79, 4.409, 1.106], [9.833, 8.306, 1.925], [1.994, 8.089, 0.094], [2.214, 3.715, 5.386], [3.229, 4.87, 5.444], [5.556, 3.485, 4.578], [1.853, 6.027, 1.745], [8.202, 9.233, 0.28], [8.271, 7.995, 6.588], [6.575, 0.012, 8.055], [2.298, 0.514, 8.748], [5.686, 6.021, 5.327], [9.67, 5.706, 3.44]], "H": [[3.432, 6.215, 8.207], [8.01, 7.741, 5.547], [7.707, 3.346, 6.329], [2.465, 2.96, 1.189], [4.432, 3.995, 1.356], [2.837, 0.663, 1.939], [2.106, 7.669, 9.07], [9.07, 7.477, 1.97], [3.536, 5.476, 9.731], [3.023, 7.969, 4.082], [6.603, 1.172, 1.11], [9.374, 8.874, 8.476], [4.978, 2.844, 3.915], [5.035, 8.144, 8.763], [1.433, 1.086, 9.178], [8.83, 6.382, 3.679], [5.341, 2.624, 1.896], [8.834, 1.409, 0.188], [3.224, 3.43, 3.521], [3.126, 5.426, 6.376], [5.29, 1.106, 4.864], [0.856, 1.706, 1.121], [1.592, 8.836, 3.045], [5.481, 2.96, 5.552], [4.461, 5.55, 2.727], [5.667, 6.597, 4.393], [7.406, 2.35, 9.935], [5.609, 0.501, 7.914], [0.208, 8.411, 4.082], [5.374, 6.676, 6.133], [6.731, 5.759, 5.467], [2.364, 5.178, 2.208], [2.898, 5.599, 4.683]], "N": [[5.091, 9.061, 3.174], [6.29, 5.938, 1.516], [3.569, 8.154, 4.938], [4.399, 1.824, 9.62], [5.884, 9.074, 5.622], [8.948, 1.615, 3.079], [1.393, 1.454, 6.559], [0.834, 8.995, 6.927], [9.338, 3.918, 8.527], [7.616, 9.561, 2.885], [4.102, 7.44, 1.56], [3.129, 2.836, 7.743]]}}, "structure_relaxed_by_dft": {"cubic_cell_side_angstrom": 9.98, "positions_angstrom": {"B": [[7.119, 3.49, 4.151], [9.314, 3.532, 9.945], [6.175, 9.626, 2.431], [4.842, 4.715, 5.072], [8.922, 5.744, 0.512], [7.344, 7.354, 7.952], [1.349, 7.496, 6.769], [1.564, 0.161, 7.304], [8.323, 2.488, 2.043], [9.022, 4.608, 2.462], [6.511, 4.463, 1.801], [0.082, 1.66, 6.099], [0.231, 5.932, 6.292], [6.138, 8.459, 8.519], [8.82, 5.347, 8.742], [6.816, 9.731, 9.711], [4.891, 8.7, 4.586], [8.627, 6.384, 6.805], [6.639, 8.65, 6.843], [9.395, 9.164, 6.557], [7.715, 1.294, 5.375], [0.673, 6.281, 7.83], [1.506, 5.358, 8.978], [2.698, 7.645, 5.862], [0.129, 6.396, 9.426], [4.117, 8.825, 2.025], [3.859, 3.954, 8.153], [9.967, 2.361, 3.836], [2.327, 2.545, 6.518], [8.489, 9.268, 1.819], [4.943, 6.327, 1.911], [2.478, 9.527, 0.01], [0.834, 5.535, 0.738], [8.046, 0.703, 3.742], [5.203, 3.04, 9.709], [6.445, 4.826, 8.082], [0.32, 8.09, 0.484], [0.011, 5.27, 4.849], [4.544, 0.789, 0.633], [7.386, 6.535, 0.753], [0.774, 6.665, 2.933], [7.523, 0.655, 6.968], [0.477, 4.488, 7.524], [2.672, 7.194, 1.221], [0.727, 4.019, 5.919], [3.315, 1.68, 8.634], [6.226, 0.49, 5.335], [1.569, 2.553, 1.678], [7.457, 7.899, 9.681]], "C": [[7.577, 5.774, 7.795], [8.421, 2.347, 0.455], [8.033, 2.953, 5.336], [5.397, 3.98, 8.462], [9.119, 8.579, 9.49], [7.659, 3.809, 2.68], [0.639, 8.193, 3.224], [5.957, 0.322, 0.991], [1.338, 2.671, 3.186], [8.925, 0.658, 6.4], [9.576, 2.949, 5.247], [5.43, 3.499, 1.232], [3.361, 9.965, 1.242], [3.049, 5.08, 8.959], [2.304, 3.268, 3.941], [9.751, 4.463, 1.114], [9.737, 8.346, 1.972], [1.893, 8.097, 0.181], [2.289, 3.657, 5.358], [3.311, 4.798, 5.511], [5.576, 3.475, 4.521], [1.797, 6.087, 1.874], [8.153, 9.299, 0.29], [8.254, 8.0, 6.57], [6.553, 0.05, 8.04], [2.297, 0.45, 8.698], [5.747, 5.967, 5.311], [9.573, 5.697, 3.477]], "H": [[3.505, 6.042, 8.663], [7.941, 7.765, 5.534], [7.682, 3.364, 6.297], [2.483, 3.125, 1.157], [4.447, 3.993, 1.343], [2.798, 0.687, 1.883], [2.057, 7.698, 9.15], [8.96, 7.542, 2.058], [3.419, 4.946, 0.006], [3.093, 7.848, 3.992], [6.575, 1.225, 1.1], [9.345, 8.891, 8.49], [4.969, 2.841, 3.872], [4.985, 8.234, 8.755], [1.415, 1.04, 9.079], [8.723, 6.361, 3.746], [5.345, 2.617, 1.873], [8.847, 1.408, 0.094], [3.217, 3.568, 3.421], [3.262, 5.249, 6.517], [5.359, 1.129, 4.838], [0.903, 1.834, 0.995], [1.511, 8.849, 3.123], [5.501, 2.97, 5.513], [4.406, 5.515, 2.616], [5.719, 6.547, 4.377], [7.469, 2.458, 9.899], [5.573, 0.501, 7.862], [0.096, 8.479, 4.131], [5.462, 6.63, 6.129], [6.791, 5.668, 5.427], [2.295, 5.223, 2.331], [2.936, 5.626, 4.883]], "N": [[5.049, 9.091, 3.179], [6.299, 5.936, 1.522], [3.566, 8.046, 4.884], [4.365, 1.84, 9.618], [5.866, 9.078, 5.61], [8.982, 1.598, 3.058], [1.431, 1.372, 6.47], [0.799, 8.925, 6.869], [9.517, 4.004, 8.538], [7.568, 9.626, 2.892], [4.083, 7.462, 1.566], [3.198, 2.738, 7.644]]}}, "run_times": ["melt and quenches on learned NEPs in LAMMPS, and an anneal on PET-MAD-S 1.6, 6 runs (122 atoms): 5,360 to 6,363 s each on 4 vCPUs (AMD EPYC).", "r²SCAN+rVV10 relaxation in VASP, 6 runs (122 atoms): 328 to 891 s each on 16 vCPUs (AMD EPYC, Intel Xeon).", "r²SCAN response to a field in VASP, 4 runs (122 atoms): 956 to 1,902 s each on 16 vCPUs (AMD EPYC).", "r²SCAN+rVV10 force constants in VASP, 3 runs (122 atoms): 709 to 800 s each on 16 vCPUs (AMD EPYC).", "r²SCAN+rVV10 elastic constants in VASP, 6 runs (122 atoms): 580 to 1,493 s each on 16 vCPUs (AMD EPYC, Intel Xeon).", "HSE06 levels in VASP, 4 runs (122 atoms): 49 to 127 s each on 16 vCPUs (AMD EPYC, Intel Xeon).", "r²SCAN optical spectrum in VASP, 4 runs (122 atoms): 326 to 566 s each on 16 vCPUs (AMD EPYC).", "r²SCAN+rVV10 force constants in VASP, with no result: 345 s on 16 vCPUs (AMD EPYC)."]}